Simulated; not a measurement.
{"formula": "Ag6AuSb", "space_group": "P-1", "property": "plasma frequency and Fermi velocity", "method": {"name": "r²SCAN", "program": "The DFT code and BoltzTraP2 26.3.1", "known_error": "In our tests on 28 metals, its plasma frequencies missed the measured ones by 13% in the median and were mostly too high, most of all in the magnets Fe and FeSn, at 1.7 and 2.6 times the measured."}, "notes": ["BoltzTraP2 interpolated the bands from 15526 irreducible k-points. The sums over the Fermi surface are at 300 K, without spin–orbit coupling. The plasma frequency is Drude's, unscreened. All electrons are taken to have one mean free path λ, which isn't calculated. Correlations that make electrons heavier are left out.", "The remaining notes are on the crystal's structure and ground state.", "The crystal's structure is within 0.1 Å of space group R-3."], "caution": "The crystal's structure or ground state is in some doubt; see the notes after the results.", "values": {"plasma_frequency_eV": 4.75, "rms_fermi_velocity_1e5_m_per_s": 8.46, "resistivity_times_mean_free_path_1e-16_ohm_m2": 19.6, "lowest_plasma_frequency_eV": 4.51, "highest_plasma_frequency_eV": 4.87, "resistivity_times_mean_free_path_along_best_axis_1e-16_ohm_m2": 18.3, "resistivity_times_mean_free_path_along_worst_axis_1e-16_ohm_m2": 22.5}, "structure": {"cell": {"a": 5.337, "b": 5.346, "c": 5.353, "alpha": 94.46, "beta": 94.7, "gamma": 94.89}, "sites": [["Ag", "2i", 0.0336, 0.4575, 0.7523], ["Ag", "2i", 0.2478, 0.9647, 0.5445], ["Ag", "2i", 0.4574, 0.7519, 0.0342], ["Au", "1a", 0, 0, 0], ["Sb", "1h", 0.5, 0.5, 0.5]], "relaxed_in": "r²SCAN", "starting_structure": "a calculated one from the Alexandria database"}, "ground_state": {"method": "r²SCAN", "program": "dft", "energy_above_hull_meV_per_atom": 95, "magnetic_order": "none"}, "notes_on_the_results": {"notes": ["The plasma frequency is 4.87 eV at 21° from [1−1−1], 4.85 at 2° from [01−1] and 4.51 at 4° from [111], with a root mean square of 4.75. On their own k-mesh, these sums have 0.23 states per eV and atom at the Fermi level.", "The resistivity times λ is 18.3 × 10⁻¹⁶ Ω m² at 20° from [1−1−1], 18.6 at 8° from [01−1] and 22.5 at 2° from [111], with a harmonic mean of 19.6.", "The remaining notes are on the crystal's structure and ground state.", "Another structure of this formula, one from Alexandria in space group P4/mmm, lies 50 meV per atom below the crystal."]}, "run_times": {"this_property": ["r²SCAN single point with band energies, 31 runs (8 atoms, 320 k-points): from 11 s (bands at 320 k-points) to 48 s (bands at 970 k-points) on 16 vCPUs, summing to 16 min.", "BoltzTraP2, band interpolation and Boltzmann transport, 3 runs (8 atoms, 4 bands): from 9 s (271 irreducible k-points) to 28 s (2,029 irreducible k-points) on 4 vCPUs (AMD EPYC), summing to 47 s.", "BoltzTraP2, band interpolation and Boltzmann transport, 2 runs (8 atoms, 4 bands): 80 s (5,764 irreducible k-points) and 12 min (15,526 irreducible k-points) on 32 vCPUs (AMD EPYC).", "Together these used 12 vCPU-hours."]}}